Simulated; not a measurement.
{"formula": "Li2ThGeSe4", "space_group": "P2/m", "property": "orbital make-up of the electronic states", "method": {"name": "r²SCAN, with Löwdin's projections of the states", "program": "our DFT code", "known_error": "In our tests on 61 crystals, our DFT code and VASP agreed within 0.05 eV on a centre and 1 point on a share nine times in ten, but another choice of orbitals often changes a share by 10 to 60% of itself, and typically moves a centre by 0.1 eV, or by 0.3 for an early metal's d and 0.7 for a metal's p."}, "notes": ["Our DFT code projects the states on free atoms' orbitals, made orthogonal by Löwdin's method, and our own script averages over energy, so counts and shares are approximate.", "A shell's centre is the mean energy of the middle 80% of its filled states, over all its element's atoms, and its marks are the means around their 10% and 90% points. Its count includes its share of the bonds, so a formally empty shell has one too.", "Energies are from the valence-band top, and states are counted down to −12 eV, or −17 for Th 6d, Ge 4s, Ge 4p and Se 4p. A shell may have gaps between its marks, so its centre is a mean and needn't be a level. Weight in a distant band can pull a mark far out, and the centre too.", "The shares of the highest filled and the lowest empty state are means over any states that are degenerate with them. Those within 0.3 eV can differ, since a flatter band nearby can outweigh that state.", "In reality the 5f states of Th are much changed by spin–orbit coupling and by correlation, which are left out, so their figures are only a rough guide.", "The rest of the states lies in shells that aren't named, such as most elements' outer s, or in no orbital, as between the atoms. Most metals' empty p shells aren't projected on, so their neighbours' counts and shares take in part of that weight.", "The d shell of Th is wide enough to take in part of the neighbours' states, so its weight in the filled states can be too high.", "The f shell of Th is empty in the free atom, so its count is mixed in from other states, and its weight in the filled states depends much on the projection.", "r²SCAN puts the empty f levels of Th too low, so their share of the lowest empty states can be too high.", "These states are calculated without spin–orbit coupling, which would split Se 4p, Th 5f and Th 6d.", "The remaining notes are on the crystal's structure and ground state.", "The gap in r²SCAN is typically 20 to 30% too narrow, by our tests."], "values": {"filled_shells": {"Th 6d": {"electrons_per_atom": 2.3, "centre_eV": null, "lower_mark_eV": null, "upper_mark_eV": -1.3}, "Th 5f": {"electrons_per_atom": 0.6, "centre_eV": -1.8, "lower_mark_eV": -3.2, "upper_mark_eV": -0.9}, "Ge 4s": {"electrons_per_atom": 1.9, "centre_eV": -6.46, "lower_mark_eV": -9.6, "upper_mark_eV": -0.6}, "Ge 4p": {"electrons_per_atom": 1.8, "centre_eV": null, "lower_mark_eV": null, "upper_mark_eV": -2.0}, "Se 4p": {"electrons_per_atom": 4.7, "centre_eV": -2.45, "lower_mark_eV": -4.1, "upper_mark_eV": -1.1}}, "shares_within_0.3_eV_of_the_valence_band_top_percent": {"Se 4p": 65, "Ge 4s": 21, "Th 6d": 7, "Th 5f": 4, "Ge 4p": 1, "the rest": 2}, "shares_within_0.3_eV_of_the_conduction_band_bottom_percent": {"Th 6d": 74, "Se 4p": 10, "Th 5f": 7, "the rest": 8}, "shares_of_the_highest_filled_state_percent": {"Se 4p": 66, "Ge 4s": 23, "Th 5f": 8, "the rest": 3}, "shares_of_the_lowest_empty_state_percent": {"Th 6d": 81, "Se 4p": 10, "the rest": 9}}, "structure": {"cell": {"a": 6.823, "b": 4.155, "c": 7.099, "beta": 109.51}, "sites": [["Li", "1a", 0, 0, 0], ["Li", "1f", 0, 0.5, 0.5], ["Th", "1e", 0.5, 0.5, 0], ["Ge", "1g", 0.5, 0, 0.5], ["Se", "2m", 0.2451, 0, 0.745], ["Se", "2n", 0.2513, 0.5, 0.2553]], "relaxed_in": "r²SCAN", "starting_structure": "a calculated one from the Alexandria database"}, "ground_state": {"method": "r²SCAN", "program": "our DFT code", "energy_above_hull_meV_per_atom": 76, "magnetic_order": "none"}, "notes_on_the_results": {"notes": ["Part of Th 6d lies far down, among the s bands, which pull its lower mark down to −12.4 eV, and can pull its centre too, which comes out at −3.95 eV, so neither is given as a value.", "Part of Ge 4p lies far down, among the s bands, which pull its lower mark down to −11.1 eV, and can pull its centre too, which comes out at −3.99 eV, so neither is given as a value."]}, "run_times": {"this_property": ["Our DFT code, r²SCAN single point with density of states (8 atoms, 96 k-points, 1,053-point k-mesh for the density of states): 25 s on 16 vCPUs (Intel Xeon)."]}}